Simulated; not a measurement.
{"series": "Core levels after adsorption of the carboxylic acids, RCOOH, on β-Si₃N₄(0001) with 6.0 NH₂ and 6.0 NH per nm²", "what_changes": "the group R", "about": "These values are gathered from the members' own records, and the series may have further members that aren't given here. A pair of members is compared in the methods that have both. The methods disagree on it if two put it in opposite orders, each by more than any stated margin, and it's otherwise too close to tell if one is within that margin. Signs are counted likewise. A percentage is null where the mean size is within the margin. Agreement between methods doesn't show that they're right.", "quantities": [{"quantity": "O 1s binding energy from the clean face's vacuum level, in eV", "methods_and_checks": ["Plane-wave PAW DFT in VASP 6.6.1, as the difference of total energies with and without a core hole, corrected on a surface for the hole's periodic images. Each functional takes the same structure, which r²SCAN+rVV10 in our DFT code relaxed, mostly from a learned potential's proposal. Each element's binding energies are tied to one measured line, so the functionals' agreement on their size shows little, and it's their changes between members that test them. The runs have a frozen core, and on our test molecules r²SCAN's 2p shifts of Al, Si, P and S were on average 6 to 7% larger than all-electron PySCF's, by up to 0.6 eV, and some metals' were off by as large a share or more. A small shift whose initial- and final-state parts nearly cancel can be off by a larger one. A member with unlike atoms of an element gives the sort that its note names. Unless the quantity names an element, that atom can be of another element from one member to the next, as the one that binds comes first. Outside metals each face has its own zero, its vacuum level, so a change of binding energy between faces includes that of their potentials, and spectra wouldn't show it as it stands. Members can differ in their site and coverage, and their own records have the known errors."], "members": [{"member": "HCOOH", "note": "1s of O in HCOOH (which has no bond to the surface), bonded to H and C; its sort is unchecked against measurements", "r²SCAN": 537.09, "HSE06": 537.06, "PBEsol": 537.08}, {"member": "AcOH", "note": "1s of O in AcOH (which has no bond to the surface), bonded to H and C; its sort is unchecked against measurements", "r²SCAN": 536.78, "HSE06": 536.75, "PBEsol": 536.76}, {"member": "EtCOOH", "note": "1s of O in EtCOOH (which has no bond to the surface), bonded to H and C; its sort is unchecked against measurements", "r²SCAN": 536.69, "HSE06": 536.68, "PBEsol": 536.68}, {"member": "tBuCOOH", "note": "1s of O in tBuCOOH (which has no bond to the surface), bonded to H and C; its sort is unchecked against measurements", "r²SCAN": 536.63, "HSE06": 536.61, "PBEsol": 536.62}], "agreement": {"margin": 0.1, "all methods": {"on_each_member's_sign": {"agree": 4, "disagree": 0}, "on_each_pair's_order": {"agree": 4, "disagree": 0, "too_close_to_tell": 2}}, "HSE06 against r²SCAN": {"on_each_member's_sign": {"agree": 4, "disagree": 0}, "on_each_pair's_order": {"agree": 4, "disagree": 0, "too_close_to_tell": 2}, "mean_difference": -0.0225, "mean_absolute_difference_as_percent_of_the_mean_size": 0.0, "mean_absolute_difference_in_changes_between_members_as_percent_of_their_mean_size": 4.8}, "PBEsol against r²SCAN": {"on_each_member's_sign": {"agree": 4, "disagree": 0}, "on_each_pair's_order": {"agree": 4, "disagree": 0, "too_close_to_tell": 2}, "mean_difference": -0.0125, "mean_absolute_difference_as_percent_of_the_mean_size": 0.0, "mean_absolute_difference_in_changes_between_members_as_percent_of_their_mean_size": 2.0}}}, {"quantity": "shift of the named atom's line from the free molecule's, in eV", "methods_and_checks": ["Plane-wave PAW DFT in VASP 6.6.1, as the difference of total energies with and without a core hole, corrected on a surface for the hole's periodic images. Each functional takes the same structure, which r²SCAN+rVV10 in our DFT code relaxed, mostly from a learned potential's proposal. Each element's binding energies are tied to one measured line, so the functionals' agreement on their size shows little, and it's their changes between members that test them. The runs have a frozen core, and on our test molecules r²SCAN's 2p shifts of Al, Si, P and S were on average 6 to 7% larger than all-electron PySCF's, by up to 0.6 eV, and some metals' were off by as large a share or more. A small shift whose initial- and final-state parts nearly cancel can be off by a larger one. A member with unlike atoms of an element gives the sort that its note names. Unless the quantity names an element, that atom can be of another element from one member to the next, as the one that binds comes first. Outside metals each face has its own zero, its vacuum level, so a change of binding energy between faces includes that of their potentials, and spectra wouldn't show it as it stands. Members can differ in their site and coverage, and their own records have the known errors."], "members": [{"member": "HCOOH", "note": "1s of O in HCOOH (which has no bond to the surface), bonded to H and C; counted from free HCOOH's O bonded to H and C; its sort is unchecked against measurements", "r²SCAN": -3.67, "HSE06": -3.69, "PBEsol": -3.68}, {"member": "AcOH", "note": "1s of O in AcOH (which has no bond to the surface), bonded to H and C; counted from free AcOH's O bonded to H and C; its sort is unchecked against measurements", "r²SCAN": -3.36, "HSE06": -3.4, "PBEsol": -3.38}, {"member": "EtCOOH", "note": "1s of O in EtCOOH (which has no bond to the surface), bonded to H and C; counted from free EtCOOH's O bonded to H and C; its sort is unchecked against measurements", "r²SCAN": -3.31, "HSE06": -3.34, "PBEsol": -3.32}, {"member": "tBuCOOH", "note": "1s of O in tBuCOOH (which has no bond to the surface), bonded to H and C; counted from free tBuCOOH's O bonded to H and C; its sort is unchecked against measurements", "r²SCAN": -3.2, "HSE06": -3.23, "PBEsol": -3.21}], "agreement": {"margin": 0.1, "all methods": {"on_each_member's_sign": {"agree": 4, "disagree": 0}, "on_each_pair's_order": {"agree": 5, "disagree": 0, "too_close_to_tell": 1}}, "HSE06 against r²SCAN": {"on_each_member's_sign": {"agree": 4, "disagree": 0}, "on_each_pair's_order": {"agree": 5, "disagree": 0, "too_close_to_tell": 1}, "mean_difference": -0.03, "mean_absolute_difference_as_percent_of_the_mean_size": 0.9, "mean_absolute_difference_in_changes_between_members_as_percent_of_their_mean_size": 4.1}, "PBEsol against r²SCAN": {"on_each_member's_sign": {"agree": 4, "disagree": 0}, "on_each_pair's_order": {"agree": 5, "disagree": 0, "too_close_to_tell": 1}, "mean_difference": -0.0125, "mean_absolute_difference_as_percent_of_the_mean_size": 0.4, "mean_absolute_difference_in_changes_between_members_as_percent_of_their_mean_size": 2.1}}}, {"quantity": "C 1s binding energy from the clean face's vacuum level, in eV", "methods_and_checks": ["Plane-wave PAW DFT in VASP 6.6.1, as the difference of total energies with and without a core hole, corrected on a surface for the hole's periodic images. Each functional takes the same structure, which r²SCAN+rVV10 in our DFT code relaxed, mostly from a learned potential's proposal. Each element's binding energies are tied to one measured line, so the functionals' agreement on their size shows little, and it's their changes between members that test them. The runs have a frozen core, and on our test molecules r²SCAN's 2p shifts of Al, Si, P and S were on average 6 to 7% larger than all-electron PySCF's, by up to 0.6 eV, and some metals' were off by as large a share or more. A small shift whose initial- and final-state parts nearly cancel can be off by a larger one. A member with unlike atoms of an element gives the sort that its note names. Unless the quantity names an element, that atom can be of another element from one member to the next, as the one that binds comes first. Outside metals each face has its own zero, its vacuum level, so a change of binding energy between faces includes that of their potentials, and spectra wouldn't show it as it stands. Members can differ in their site and coverage, and their own records have the known errors."], "members": [{"member": "AcOH", "note": "1s of C in AcOH (which has no bond to the surface), bonded to 2 O and C; its own record has a doubt; its sort is unchecked against measurements. Its energy was slow to settle, probably as electrons drifted into a level that the hole pulls down, so every functional's value may include some or all of that transfer. Its values, but for PBEsol's, are from a second start, which stops sooner, with less transfer of electrons, and where a transfer is real the first may be the better.", "HSE06": 293.12, "PBEsol": 292.76}, {"member": "EtCOOH", "note": "1s of C in EtCOOH (which has no bond to the surface), bonded to 2 O and C; its own record has a doubt; its sort is unchecked against measurements. Its energy was slow to settle, probably as electrons drifted into a level that the hole pulls down, so every functional's value may include some or all of that transfer. Its values, but for PBEsol's, are from a second start, which stops sooner, with less transfer of electrons, and where a transfer is real the first may be the better.", "PBEsol": 292.54}, {"member": "tBuCOOH", "note": "1s of C in tBuCOOH (which has no bond to the surface), bonded to 2 O and C; its own record has a doubt; its sort is unchecked against measurements. Its energy was slow to settle, probably as electrons drifted into a level that the hole pulls down, so every functional's value may include some or all of that transfer. Its values, but for PBEsol's, are from a second start, which stops sooner, with less transfer of electrons, and where a transfer is real the first may be the better.", "HSE06": 292.71, "PBEsol": 292.34}]}]}